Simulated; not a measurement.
{"material": "amorphous SiO₂/largely crystalline HfO₂ with an oxide layer of 50% Al and 50% Bi", "family": "dipole layers between amorphous silica and largely crystalline hafnia", "design": {"dopant": "Bi", "codopant": "Al", "share": 50}, "added_cations_1e14_per_cm2": {"Al": 3.63, "Bi": 3.63}, "method": "Learned potentials made this structure. NEP89 quenched the two films, and PET-MAD relaxed them, and then, with every mass set to 25 u, melted the middle of the stack at 5000 K, held it at 3200 K for 4.5 ps, cooled it to 1400 K in 9 ps and then to 100 K, and relaxed it. r²SCAN at 500 eV (PAW, Γ point, dipole correction) then relaxed it for up to 12 steps, towards 0.12 eV/Å. Atoms tagged 0 stayed where the potentials put them, and those tagged 2 moved as one body. The undoped stacks' and crystalline oxides' values were calculated beforehand in the DFT code, with the same PAW files. A threshold shift is the vacuum step of a blank, which is the same stack with a layer of HfO₂, less this stack's.", "check_against_measurements": "This method missed its check: for six elements, differences between mean shifts were 0.32 V off, where 0.25 was allowed and predicting no change gives 0.44. That supports a large change's direction, and not its size. The other quantities are unchecked. Measured with Al alone, in other stacks: +40 mV for each 10¹⁴/cm² (Suarez-Segovia et al., IEEE Electron Device Letters), and +0.12 V for 0.56 nm of its oxide (Zheng et al., IEEE Transactions on Electron Devices, 2022). No measured shift was compared for Bi.", "limits": "There is no silicon channel, gate metal or fixed charge, and the layer was put at the interface by hand. The potentials have no explicit long-range electrostatics. PET-MAD's energies favour large dipoles more than r²SCAN's do, so it probably exaggerates differences between layers. The slab's free faces can set its gap. The melt's height is fixed by an assumed volume for each oxide, which the added thickness mostly repeats.", "note": "This is one small glass. Its step scatters from glass to glass by 0.6 to 1.2 V, depending on the layer, so only the mean of many is a prediction. A state's shares are as the DFT code divides it among the atoms, and another division would give other shares.", "zero_of_the_shifts": "The blank only adds HfO₂ to HfO₂, which should shift nothing, yet its vacuum step lies 0.26 ± 0.05 V from that of the stack with no layer, for an unknown cause. So the zero of these shifts is unsure by about that much, and those from the blank were mostly more negative than the measured ones.", "threshold_shift_of_all_cells_V": {"mean": -0.333, "standard_error": 0.073, "cells": 126, "mean_from_the_stack_with_no_layer": -0.07}, "r2SCAN": {"vacuum_step_hafnia_less_silica_eV": -0.852, "slab_gap_eV": 3.637, "highest_filled_state_shares": {"Si": 0.0, "O": 0.95, "Hf": 0.03, "Al": 0.0, "Bi": 0.01}, "lowest_empty_state_shares": {"Si": 0.02, "O": 0.46, "Hf": 0.04, "Al": 0.01, "Bi": 0.47}, "threshold_shift_V": -1.065, "largest_force_left_eV_per_angstrom": 0.07, "dopants": {"Al": {"effective_coordination_number": 3.92, "oxygen_bond_angstrom": 1.768, "share_of_its_oxygens_on_Si": 0.21, "share_of_its_oxygens_on_Hf": 0.64}, "Bi": {"effective_coordination_number": 3.29, "oxygen_bond_angstrom": 2.149, "share_of_its_oxygens_on_Si": 0.33, "share_of_its_oxygens_on_Hf": 0.58}}, "Si_O_Si_bridges": 45, "oxygens_on_one_Si": 6, "O_O_bonds": 0}, "structure_from_the_learned_potentials": {"cell_angstrom": [10.5, 10.5, 29.0], "elements": "Si Si O O Si O Si O O O O O Si O O O Si O O O O Si O O Si O O O O O Si O O O O O O Si O O Si O O O Si O O O O O O Si O Si O O O Si O Si Si O Si Si Si Si Si O Si O Si O O O O Hf O Hf O O Hf O O Hf Hf Hf O Hf Hf O Hf O O O O O O O O Hf Hf O O O Hf Hf O Hf O O O O O Hf O O Hf Hf O O O Hf O O O O O Hf O O O Hf Hf O O O O Hf Hf Hf O O O O O Al Bi O O Al Al O Bi O O O Al O O O O Bi O Bi", "tags": "11101100101010010100111100111001100011101110011100100000011110100000011022212222111112112111122221212221221222112112221111211121112221221121212111111111111111111111", "positions_angstrom": [[9.912, 7.551, 11.667], [9.938, 4.69, 11.385], [9.475, 7.632, 10.107], [8.092, 8.083, 7.851], [0.201, 2.823, 9.202], [0.079, 6.074, 11.895], [3.524, 4.917, 7.876], [3.116, 3.634, 6.932], [2.767, 8.729, 10.671], [4.098, 6.416, 5.384], [4.076, 3.057, 11.408], [0.769, 2.7, 5.955], [2.141, 8.596, 12.165], [2.774, 8.664, 6.354], [2.64, 6.227, 7.517], [7.73, 1.58, 9.742], [5.498, 5.743, 6.016], [0.154, 4.266, 9.976], [1.29, 6.825, 5.428], [4.812, 10.078, 5.948], [5.272, 8.958, 9.914], [4.372, 4.568, 10.848], [0.554, 8.661, 11.932], [3.777, 0.494, 10.863], [6.309, 0.128, 6.142], [5.06, 5.32, 7.523], [5.566, 8.893, 12.542], [4.135, 5.394, 12.219], [3.453, 4.753, 9.514], [6.863, 2.955, 7.586], [2.055, 2.389, 6.911], [5.156, 2.02, 9.279], [2.621, 7.26, 12.865], [10.346, 6.828, 7.77], [1.585, 2.335, 8.469], [8.13, 5.674, 8.864], [0.572, 1.188, 13.158], [7.546, 0.805, 11.156], [6.087, 1.362, 11.698], [6.619, 6.899, 5.96], [10.162, 1.886, 12.062], [10.496, 1.758, 10.445], [6.785, 7.088, 10.794], [3.594, 10.123, 8.383], [2.75, 7.057, 6.123], [8.32, 4.913, 11.299], [5.918, 4.704, 10.344], [7.505, 9.714, 10.967], [6.418, 1.572, 5.383], [9.166, 7.465, 5.528], [8.661, 1.241, 12.217], [3.431, 10.082, 6.777], [10.021, 4.987, 6.018], [7.791, 7.989, 6.243], [2.642, 0.963, 6.413], [6.151, 4.342, 5.409], [6.517, 0.387, 7.727], [3.545, 6.148, 13.56], [8.672, 7.811, 12.631], [3.832, 9.658, 9.898], [4.763, 1.758, 10.806], [9.66, 3.036, 7.938], [7.258, 5.615, 10.286], [9.029, 7.041, 8.69], [10.364, 6.546, 6.158], [6.956, 3.012, 5.952], [6.589, 1.735, 8.613], [8.534, 3.008, 5.556], [9.867, 3.431, 6.364], [10.152, 3.472, 12.424], [6.3, 8.605, 11.134], [7.341, 9.453, 5.69], [6.09, 7.288, 23.611], [8.483, 9.037, 21.604], [3.283, 0.287, 23.558], [5.604, 3.464, 17.997], [5.761, 2.038, 21.8], [9.9, 0.284, 22.089], [6.09, 0.288, 23.611], [3.233, 9.039, 21.601], [9.026, 8.854, 19.332], [7.151, 3.38, 19.426], [9.689, 4.179, 19.947], [2.765, 2.497, 19.533], [0.421, 5.613, 19.039], [7.234, 9.037, 23.188], [2.05, 7.064, 19.429], [4.743, 7.845, 16.287], [4.648, 7.288, 22.084], [9.985, 7.233, 20.004], [2.666, 9.077, 19.528], [1.928, 0.542, 19.629], [4.136, 1.828, 18.274], [5.761, 5.537, 21.799], [3.232, 2.039, 21.602], [0.841, 0.284, 23.614], [3.232, 5.541, 21.602], [4.208, 1.579, 15.607], [8.531, 3.788, 23.563], [7.722, 5.342, 19.629], [1.986, 5.535, 23.189], [6.09, 3.789, 23.613], [0.511, 9.036, 21.801], [1.536, 2.396, 17.827], [7.235, 5.537, 23.189], [1.986, 2.035, 23.189], [8.762, 6.696, 15.255], [7.235, 2.037, 23.189], [0.84, 3.786, 23.617], [3.281, 3.787, 23.557], [4.476, 7.478, 19.973], [8.738, 8.554, 17.419], [8.482, 2.039, 21.605], [5.941, 8.866, 19.54], [0.026, 9.082, 14.675], [3.282, 7.288, 23.56], [9.898, 7.285, 22.089], [4.649, 3.788, 22.085], [3.683, 4.124, 17.431], [3.682, 6.554, 17.343], [4.389, 3.74, 19.991], [3.66, 5.648, 19.225], [0.51, 5.535, 21.802], [2.694, 5.313, 14.681], [8.826, 5.73, 18.036], [7.399, 7.48, 19.679], [0.51, 2.036, 21.804], [4.957, 0.429, 17.139], [1.962, 4.391, 19.557], [0.845, 9.182, 18.104], [0.842, 7.285, 23.614], [1.987, 9.034, 23.188], [9.898, 3.785, 22.09], [7.388, 10.24, 19.562], [8.531, 7.288, 23.564], [8.532, 0.286, 23.562], [4.501, 10.262, 19.918], [8.076, 1.603, 19.213], [4.65, 0.289, 22.086], [0.498, 0.737, 18.096], [5.761, 9.038, 21.798], [9.806, 0.264, 19.854], [8.482, 5.54, 21.604], [5.025, 9.635, 15.315], [6.551, 1.512, 17.727], [1.831, 9.17, 16.606], [8.55, 8.683, 14.529], [5.819, 5.396, 18.77], [2.481, 7.897, 15.639], [1.016, 10.424, 14.242], [8.257, 6.956, 16.944], [3.353, 9.458, 17.569], [6.771, 5.402, 14.81], [6.372, 4.007, 16.227], [5.823, 9.039, 17.588], [2.469, 9.802, 13.266], [2.29, 6.226, 16.207], [4.815, 6.705, 14.441], [1.44, 0.297, 15.953], [0.98, 5.628, 17.13], [6.534, 6.852, 16.372], [2.603, 2.987, 16.032], [9.289, 1.588, 17.7], [4.566, 0.095, 13.58]]}, "structure_after_r2SCAN": {"cell_angstrom": [10.5, 10.5, 29.0], "elements": "Si Si O O Si O Si O O O O O Si O O O Si O O O O Si O O Si O O O O O Si O O O O O O Si O O Si O O O Si O O O O O O Si O Si O O O Si O Si Si O Si Si Si Si Si O Si O Si O O O O Hf O Hf O O Hf O O Hf Hf Hf O Hf Hf O Hf O O O O O O O O Hf Hf O O O Hf Hf O Hf O O O O O Hf O O Hf Hf O O O Hf O O O O O Hf O O O Hf Hf O O O O Hf Hf Hf O O O O O Al Bi O O Al Al O Bi O O O Al O O O O Bi O Bi", "tags": "11101100101010010100111100111001100011101110011100100000011110100000011022212222111112112111122221212221221222112112221111211121112221221121212111111111111111111111", "positions_angstrom": [[9.893, 7.49, 11.671], [9.919, 4.612, 11.402], [9.486, 7.6, 10.105], [8.092, 8.083, 7.851], [0.196, 2.794, 9.203], [0.026, 6.002, 11.924], [3.524, 4.917, 7.876], [3.116, 3.634, 6.932], [2.755, 8.638, 10.596], [4.098, 6.416, 5.384], [4.085, 2.98, 11.384], [0.769, 2.7, 5.955], [2.156, 8.45, 12.094], [2.774, 8.664, 6.354], [2.64, 6.227, 7.517], [7.738, 1.57, 9.73], [5.498, 5.743, 6.016], [0.152, 4.222, 9.995], [1.29, 6.825, 5.428], [4.812, 10.078, 5.948], [5.261, 8.856, 9.845], [4.42, 4.459, 10.762], [0.567, 8.571, 11.904], [3.794, 0.399, 10.855], [6.309, 0.128, 6.142], [5.06, 5.32, 7.523], [5.576, 8.797, 12.471], [4.262, 5.347, 12.071], [3.447, 4.684, 9.483], [6.863, 2.955, 7.586], [2.055, 2.389, 6.911], [5.148, 1.97, 9.274], [2.632, 7.084, 12.733], [10.346, 6.828, 7.77], [1.585, 2.335, 8.469], [8.13, 5.674, 8.864], [0.595, 1.051, 13.113], [7.554, 0.731, 11.111], [6.104, 1.289, 11.672], [6.619, 6.899, 5.96], [10.17, 1.782, 12.044], [10.503, 1.703, 10.421], [6.763, 6.994, 10.762], [3.594, 10.123, 8.383], [2.75, 7.057, 6.123], [8.3, 4.821, 11.28], [5.957, 4.568, 10.232], [7.484, 9.651, 10.853], [6.418, 1.572, 5.383], [9.166, 7.465, 5.528], [8.678, 1.118, 12.18], [3.431, 10.082, 6.777], [10.021, 4.987, 6.018], [7.791, 7.989, 6.243], [2.642, 0.963, 6.413], [6.151, 4.342, 5.409], [6.517, 0.387, 7.727], [3.623, 6.013, 13.41], [8.631, 7.796, 12.585], [3.834, 9.579, 9.87], [4.768, 1.669, 10.799], [9.66, 3.036, 7.938], [7.256, 5.536, 10.256], [9.029, 7.041, 8.69], [10.364, 6.546, 6.158], [6.956, 3.012, 5.952], [6.589, 1.735, 8.613], [8.534, 3.008, 5.556], [9.867, 3.431, 6.364], [10.124, 3.369, 12.417], [6.303, 8.523, 11.068], [7.341, 9.453, 5.69], [6.339, 6.904, 23.377], [8.731, 8.653, 21.37], [3.532, -0.096, 23.325], [5.832, 3.104, 17.756], [6.01, 1.654, 21.566], [10.148, -0.1, 21.855], [6.338, -0.095, 23.377], [3.482, 8.655, 21.368], [9.298, 8.476, 19.062], [7.365, 3.004, 19.204], [9.924, 3.775, 19.722], [2.977, 2.136, 19.366], [0.639, 5.21, 18.827], [7.483, 8.653, 22.955], [2.26, 6.696, 19.196], [4.875, 7.548, 16.098], [4.897, 6.904, 21.85], [10.2, 6.839, 19.767], [2.866, 8.7, 19.34], [2.149, 0.163, 19.425], [4.332, 1.519, 18.106], [6.01, 5.153, 21.565], [3.481, 1.655, 21.368], [1.09, -0.099, 23.381], [3.481, 5.157, 21.368], [4.307, 1.279, 15.523], [8.78, 3.405, 23.329], [7.937, 4.96, 19.42], [2.235, 5.151, 22.955], [6.339, 3.405, 23.379], [0.76, 8.653, 21.567], [1.731, 2.083, 17.677], [7.484, 5.153, 22.956], [2.234, 1.652, 22.955], [8.831, 6.336, 15.029], [7.484, 1.653, 22.956], [1.089, 3.402, 23.383], [3.53, 3.404, 23.324], [4.708, 7.102, 19.747], [8.896, 8.124, 17.162], [8.731, 1.655, 21.371], [6.196, 8.472, 19.33], [0.023, 8.905, 14.615], [3.531, 6.904, 23.326], [10.147, 6.902, 21.856], [4.898, 3.405, 21.851], [3.937, 3.812, 17.185], [3.831, 6.233, 17.124], [4.618, 3.381, 19.767], [3.892, 5.287, 18.991], [0.759, 5.152, 21.569], [2.836, 5.062, 14.471], [9.025, 5.312, 17.809], [7.651, 7.091, 19.421], [0.758, 1.652, 21.57], [5.104, 0.065, 17.037], [2.206, 4.035, 19.345], [0.942, 8.822, 17.934], [1.091, 6.902, 23.38], [2.236, 8.651, 22.954], [10.147, 3.402, 21.856], [7.643, 9.834, 19.307], [8.78, 6.904, 23.33], [8.78, -0.098, 23.328], [4.742, 9.889, 19.648], [8.28, 1.225, 19.005], [4.898, -0.095, 21.852], [0.7, 0.418, 17.915], [6.009, 8.655, 21.565], [10.023, -0.09, 19.644], [8.731, 5.156, 21.37], [5.133, 9.382, 15.182], [6.741, 1.134, 17.522], [1.929, 8.835, 16.438], [8.554, 8.451, 14.583], [6.045, 5.03, 18.539], [2.539, 7.574, 15.459], [1.02, 10.231, 14.15], [8.374, 6.514, 16.751], [3.481, 9.082, 17.373], [6.893, 5.104, 14.576], [6.644, 3.656, 15.995], [5.994, 8.685, 17.396], [2.493, 9.628, 13.213], [2.434, 5.907, 16.013], [4.916, 6.549, 14.252], [1.565, -0.004, 15.853], [1.196, 5.16, 16.916], [6.644, 6.5, 16.188], [2.729, 2.722, 15.892], [9.49, 1.244, 17.497], [4.581, -0.042, 13.545]]}, "run_times": ["melt and quench of 2 cells with the learned potential PET-MAD, 64 runs (164 atoms): 3,528 to 5,524 s each on 4 vCPUs (AMD EPYC).", "r²SCAN relaxation, 128 runs (164 atoms): 132 to 892 s each on 16 vCPUs (AMD EPYC, Intel Xeon).", "HSE06 single point, 4 runs (164 atoms): 434 to 742 s each on 16 vCPUs (AMD EPYC, Intel Xeon)."]}